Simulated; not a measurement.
{"formula": "CuFeP2O7", "space_group": "P1", "property": "band gap and magnetic moments under pressure", "method": {"name": "r²SCAN+U (U = 2.5 eV on Fe), from cells of slightly less and more volume with the shape and atoms relaxed, at 0 K", "program": "dft", "known_error": "In our tests of r²SCAN on nine mostly stiff crystals without moments, the gap's dE/d ln V was on average 1.0 eV from the measured one and its dE/dP 7 meV per GPa, though a soft crystal's error per GPa can be many times that, and those tests say nothing of a magnet's slopes."}, "notes": ["The remaining notes are on the crystal's structure and ground state.", "r²SCAN binds monovalent Cu in oxides too weakly against divalent Cu and the metal, by about 0.1 eV for each Cu atom in our test against measurement. So it makes Cu₂O unstable against CuO and Cu, though the real one is stable.", "r²SCAN+U can choose the wrong magnetic order, or give one to a crystal that really has none.", "With a U, an order of the d orbitals can distort a crystal far more than it really does."], "caution": "Some of these results are doubtful; see the notes after them.", "structure": {"cell": {"a": 4.526, "b": 5.246, "c": 5.406, "alpha": 102.56, "beta": 99.16, "gamma": 100.17}, "sites": [["Cu", "1a", 0, 0, 0], ["Fe", "1a", 0.0027, 0.6259, 0.3877], ["P", "1a", 0.4217, 0.5039, 0.9059], ["P", "1a", 0.6048, 0.0837, 0.4915], ["O", "1a", 0.2282, 0.3736, 0.0716], ["O", "1a", 0.2493, 0.6463, 0.7397], ["O", "1a", 0.2993, 0.9255, 0.317], ["O", "1a", 0.5215, 0.2576, 0.7369], ["O", "1a", 0.7271, 0.6868, 0.0622], ["O", "1a", 0.7797, 0.2564, 0.3498], ["O", "1a", 0.8006, 0.9114, 0.6102]], "relaxed_in": "r²SCAN+U (U = 2.5 eV on Fe)", "starting_structure": "a calculated one from the Open Quantum Materials Database"}, "values": {"gap_slope_with_pressure_meV_per_GPa": null, "gap_slope_with_log_volume_eV": null, "least_direct_gap_slope_with_log_volume_eV": null, "log_moment_slope_with_log_volume": 0.04, "hydrostatic_bulk_modulus_GPa": 98.7}, "ground_state": {"method": "r²SCAN+U", "program": "dft", "energy_above_hull_meV_per_atom": 20, "band_gap_eV": 0.14, "magnetic_order": "antiferromagnetic"}, "notes_on_the_results": {"notes": ["With 1% less and more volume (steps of 0.01 in ln V), and the shape and atoms relaxed, in the same magnetic order, the pressure changes by +1.12 and −0.86 GPa, which is a bulk modulus of 98.7 GPa. Each 1% of volume changes a by 0.38%, b by 0.06% and c by 0.66%, and the angles too.", "The r²SCAN+U gap changes by −19 meV when squeezed and by +23 meV when stretched. Those make no single slope. The squeezed side alone gives a dE/d ln V of 1.86 eV and the stretched side 2.31, and neither counts as a result.", "The least direct gap changes by −18 meV when squeezed and by +23 meV when stretched. Those make no single slope. The squeezed side alone gives a dE/d ln V of 1.80 eV and the stretched side 2.26, and neither counts as a result.", "The integral of the spin density's size, which is 0.45 μB per atom, changes by −0.04% when squeezed and by +0.04% when stretched, so d ln m/d ln V is 0.04.", "The remaining notes are on the crystal's structure and ground state.", "The crystal's relaxation began in space group C2 with 11 atoms in the primitive cell, and didn't keep that symmetry.", "The crystal has moments on Cu, which has no U, and in our tests on such compounds so narrow a gap in r²SCAN+U was typically a seventh of HSE06's."]}, "run_times": {"this_property": ["r²SCAN+U relaxation in a fixed cell, 11 runs (22 atoms, 180 k-points, spin-polarised): from 67 s (2 steps) to 3.6 min (7 steps) on 16 vCPUs (AMD EPYC), summing to 29 min.", "r²SCAN+U single point with band energies, 3 runs (22 atoms, 180 k-points, spin-polarised): from 2.0 min (bands at 324 k-points) to 3.2 min (bands at 311 k-points) on 16 vCPUs (AMD EPYC), summing to 7.6 min.", "Together these used 9.7 vCPU-hours."]}}